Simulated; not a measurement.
{"formula": "GaTe", "space_group": "C2/m", "property": "the optical frequencies, with the atoms that move in each", "method": {"name": "lattice dynamics at Γ, starting from the crystal as relaxed in AM05", "program": "VASP 6.6.1", "run_in": "AM05", "as_run": ["VASP calculated the vibrations at Γ from displacements in AM05, for the relaxed crystal."], "in_general": "The harmonic frequencies at the zone centre of the primitive cell are calculated in the ground state's own method and magnetic order, for a metal or an insulator. They leave out the longitudinal shift, anharmonicity and the rest of the zone, so they can't show that a crystal is stable. Against 15 or more crystals' measurements, r²SCAN's and HSE06's highest frequency was typically 2 or 3% off, more if soft. Our DFT code gives the force constants, or VASP the forces on displaced atoms, from which our own scripts take them. The scripts impose the crystal's symmetry and the acoustic sum rule, and find the modes."}, "notes": ["VASP calculated the vibrations at Γ from displacements in AM05, for the relaxed crystal."], "caution": "Some of these results are doubtful; see the notes after them.", "values": {"lowest_optical_vibration_at_Γ_in_cm⁻¹": 38, "highest_vibration_at_Γ_without_the_longitudinal_shift_in_cm⁻¹": 279}, "structure": {"cell": {"a": 22.877, "b": 4.078, "c": 13.137, "beta": 123.04}, "sites": [["Ga", "4i", 0.0596, 0, 0.0891], ["Ga", "4i", 0.2743, 0, 0.6751], ["Ga", "4i", 0.351, 0, 0.6011], ["Te", "4i", 0.0601, 0, 0.2941], ["Te", "4i", 0.3119, 0, 0.3704], ["Te", "4i", 0.3654, 0, 0.9137]], "relaxed_in": "AM05", "starting_structure": "a measured one from the Crystallography Open Database"}, "notes_on_the_results": {"notes": ["Optical vibrations at Γ in cm⁻¹, each with the element that has the largest share of its kinetic energy: 38 (66% Te), 40 (65% Te), 42 (63% Te), 50 (70% Te), 50 (64% Te), 53 (64% Te), 62 (69% Te), 62 (66% Te), 65 (64% Te), 68 (59% Te), 84 (80% Te), 91 (61% Te), 103 (93% Te), 106 (92% Te), 111 (97% Te), 140 (51% Ga), 148 (56% Te), 158 (57% Ga), 161 (66% Ga), 163 (64% Ga), 165 (64% Ga), 167 (64% Ga), 172 (64% Ga), 172 (65% Ga), 175 (71% Ga), 195 (72% Ga), 206 (69% Ga), 207 (77% Ga), 210 (72% Ga), 210 (81% Ga), 260 (96% Ga), 270 (95% Ga), 279 (93% Ga). In a polar crystal these are the transverse frequencies.", "Each element's frequency in cm⁻¹, if one of its atoms moved in every primitive cell, all in step, with the other atoms held, as a root mean square over sites and directions: Ga 174 and Te 113. The root mean square of all the frequencies at Γ, with the three acoustic ones as zero, is 146 cm⁻¹."], "on_the_method": {"caveats": ["Its layers, chains or molecules are all but unbound in this functional, so its volume probably depends on where the relaxation stopped."]}}, "run_times": {"this_calculation": ["VASP, AM05 forces in one displaced cell for Γ phonons, 24 runs (12 atoms, 40 k-points): 69 s to 3.1 min each on 16 vCPUs, summing to 43 min."]}}